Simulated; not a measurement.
{"formula": "CeMg2Ni9", "space_group": "R-3m", "property": "surface energy and work function", "of": {"face": "(0 0 0 1)", "termination": "half a plane of Ni, with Mg at 0.52 Å beneath it as cut"}, "method": {"name": "r²SCAN on a slab", "program": "dft", "known_error": "In our r²SCAN tests on four faces of Fe and Ni, work functions were 0.25 to 1.0 eV too low, and Fe's mean surface energy matched measurement; other magnets' are untested."}, "notes": ["The slab was started in the crystal's magnetic order, and no other was tried at the face.", "Its f electrons can settle in other orbitals than the crystal's, which isn't checked directly. In our tests that moved a metal's surface energy by about 0.1 J/m², and made an oxide's far too high.", "The surface stress is rough: in our test on one face of a metal, it went from 0.8 to 1.9 N/m with the mesh and the thickness.", "The moments are sizes, for each element's outermost atoms, however deep those lie. Each is within a sphere whose radius is about 0.4 of its atom's shortest bond, so a change in that bond at the face changes the value by that alone.", "The cut leaves half of one plane on each side, and a face that ends in a whole plane can have very different values.", "The cut breaks 44.9 Mg–Ni (2.80 to 2.83 Å), 15.0 Mg–Mg (2.96 Å) and 15.0 Ni–Ni (2.38 Å) bonds per nm², for the two new faces together.", "The slab is bare and stoichiometric. A learned potential (PET-OMat) chose its cut and starting positions, from which r²SCAN relaxed it. A reconstruction may have been missed, and no other thickness was tried.", "The remaining notes are on the crystal's structure and ground state.", "r²SCAN leaves the 4f electron of trivalent Ce at the Fermi level, which can make an insulator a metal. A partly filled 4f shell has several states in r²SCAN, and a calculation can end in one that is up to 0.1 eV per atom above the lowest."], "caution": "The crystal's structure or ground state is in some doubt; see the notes after the results.", "values": {"surface_energy_J_per_m2": 1.9, "work_function_eV": 3.48, "tensile_surface_stress_averaged_over_directions_N_per_m": 1.2, "outer_atoms_move_out_from_slab_middle_A": {"Ni": -0.07}, "moment_within_spheres_of_topmost_atoms_μB": {"Ni": 0.66, "Ce": 0.36}, "their_moment_within_spheres_in_the_crystal_μB": {"Ni": 0.31, "Ce": 0.4}}, "structure": {"cell": {"a": 4.812, "c": 23.494}, "sites": [["Ce", "3a", 0, 0, 0], ["Mg", "6c", 0, 0, 0.1447], ["Ni", "3b", 0, 0, 0.5], ["Ni", "6c", 0, 0, 0.3341], ["Ni", "18h", 0.1651, 0.8349, 0.2486]], "relaxed_in": "r²SCAN", "starting_structure": "a calculated one from the Materials Project", "slab": {"atoms": 48, "thickness_A": 15.7, "surface_cell": {"a": 4.81, "b": 8.33, "gamma": 90.0}}}, "ground_state": {"method": "r²SCAN", "program": "dft", "energy_above_hull_meV_per_atom": 0, "magnetic_order": "ferrimagnetic"}, "notes_on_the_results": {"notes": ["Another cut of this face gives 1.92 J/m², as the mean of its two sides.", "The remaining notes are on the crystal's structure and ground state.", "DFT often gives a metal weak moments that the real one lacks, so this one's may not be real."]}, "run_times": {"this_property": ["The learned potential PET-OMat, first guess at the structure, which DFT may not use (12 atoms): 8 s on 4 vCPUs (AMD EPYC).", "The learned potential PET-OMat, screening and relaxations of candidate slabs, 4 runs (at most 96 atoms): from 71 s (1 face) to 4.0 min (12 faces) on 16 vCPUs, summing to 7.9 min.", "r²SCAN relaxation in a fixed cell, 5 runs (spin-polarised, cell with vacuum): from 55 s (24 atoms, 64 k-points, 4 steps) to 6.4 min (48 atoms, 40 k-points, 4 steps) on 16 vCPUs, summing to 18 min.", "r²SCAN single point, 10 runs (spin-polarised): from 43 s (24 atoms, 144 k-points, cell with vacuum) to 12 min (72 atoms, 48 k-points, cell with vacuum) on 16 vCPUs, summing to 39 min.", "Together these used 17 vCPU-hours.", "These runs were for 5 cuts of its faces together."]}}